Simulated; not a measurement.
{"formula": "Rb2K2OI2", "space_group": "I4/mmm", "property": "Bader charges", "method": {"name": "r²SCAN+rVV10, with Bader's analysis of the density", "program": "our DFT code", "known_error": "In our tests on over 100 crystals, our DFT code's and VASP's mean charges of an element differed by 0.01 e in the median, and by about 0.3 e at most, in perchlorates, where our DFT code's match a calculation with all the electrons."}, "notes": ["A Bader charge is not an oxidation state: in a salt it's usually smaller, and in an alloy it also counts how the atoms share the space.", "Our own script averages the atoms' charges, and gives any maximum of the density on a bond between two like atoms of a non-metal or metalloid to those atoms.", "The values leave out spin–orbit coupling.", "The remaining notes are on the crystal's structure and ground state.", "The gap in r²SCAN+rVV10 is typically 20 to 30% too narrow, by our tests."], "structure": {"cell": {"a": 5.289, "c": 17.948}, "sites": [["Rb", "4e", 0, 0, 0.1495], ["K", "4c", 0, 0.5, 0], ["O", "2a", 0, 0, 0], ["I", "4e", 0, 0, 0.3583]], "relaxed_in": "r²SCAN+rVV10", "starting_structure": "a calculated one, made by putting other elements into a structure from the Materials Project or the Crystallography Open Database and relaxing it with the learned potential PET-OMat"}, "values": {"mean_charges_e": {"Rb": 0.79, "K": 0.79, "O": -1.51, "I": -0.82}, "mean_basin_volumes_Å3": {"Rb": 30.2, "K": 21.4, "O": 21.1, "I": 60.4}}, "ground_state": {"method": "r²SCAN+rVV10", "program": "our DFT code", "energy_above_hull_meV_per_atom": 0, "magnetic_order": "none"}, "notes_on_the_results": {"notes": ["The basins leave out 2% of the cell, where the density is under 0.001 electrons per bohr³."]}, "run_times": {"this_property": ["Our DFT code, r²SCAN+rVV10 single point with Bader charges (7 atoms, 147 k-points): 15 s on 4 vCPUs (AMD EPYC)."]}}